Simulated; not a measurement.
{"formula": "RhPdPt2", "space_group": "P4/mmm", "property": "magnetic ground state among collinear orders", "method": {"name": "r²SCAN", "program": "dft", "known_error": "On metals with no moment on V to Ni or in an f shell in our tests, it told rightly whether a magnet has a net moment or is an antiferromagnet in 4 of 7, gave moments to 7 of 18 that have no magnetic order, and made weak magnets' moments several times too large. Its competing phases and elements may have used any of our builds. Put on one zero, their energies agreed within 0.13 meV per atom in nine of ten, but about one magnetic run in fifty ended in another state."}, "notes": ["The moments are spins alone, and a site's is that within a sphere whose radius is about 0.4 of its atom's shortest bond.", "The values with spin–orbit coupling rest on a further run, with no atom moved and the spins started along c. All the others leave it out.", "The magnetic orders were compared without spin–orbit coupling, which is strong on Rh, and can change which is lowest.", "r²SCAN can give a metal moments that are too large, or that the real one lacks, and can choose the wrong order."], "caution": "Some of these results are doubtful; see the notes after them.", "values": {"magnetic_order": "ferromagnetic", "kind_of_order_is_decided_in_this_method": true, "net_moment_μB_per_formula_unit": 1.94, "magnetisation_T": 0.38, "site_moments_μB": {"Rh": 0.81, "Pd": 0.49, "Pt": 0.35}, "spin_polarisation_at_fermi_level_percent": -23, "with_spin_orbit": {"sizes_of_spin_moments_μB": {"Rh": 0.64, "Pd": 0.37, "Pt": 0.26}, "net_spin_moment_μB_per_formula_unit": 1.48}, "without_it_on_the_same_k_points": {"sizes_of_spin_moments_μB": {"Rh": 0.79, "Pd": 0.48, "Pt": 0.34}, "net_spin_moment_μB_per_formula_unit": 1.9}, "list_of_orders": [{"order": "parallel spins", "energy_meV_per_magnetic_atom": 0}, {"order": "spins opposed in 1/3 of the Rh–Rh pairs at 3.90 Å (0.2 μB on Rh, no moment on Pd and no moment on Pt)", "energy_meV_per_magnetic_atom": 11.9}, {"order": "no moments", "energy_meV_per_magnetic_atom": 22}]}, "structure": {"cell": {"a": 3.902, "c": 3.902}, "sites": [["Rh", "1a", 0, 0, 0], ["Pd", "1c", 0.5, 0.5, 0], ["Pt", "2e", 0, 0.5, 0.5]], "relaxed_in": "r²SCAN", "starting_structure": "a calculated one from the Alexandria database"}, "ground_state": {"method": "r²SCAN", "program": "dft", "energy_above_hull_meV_per_atom": 34}, "notes_on_the_results": {"notes": ["By their coarse meshes of k-points, the list's energies can be several meV off.", "The polarisation is averaged over about 0.1 eV, and is negative since it favours the minority spin.", "This is the lowest state found from 13 collinear starts. The list's distances and energies, per Rh or Pd atom, are from rougher runs with fewer k-points, on the structure relaxed from parallel spins. With the two compared states relaxed and with the full k-points, the best other state lies 8.4 meV per Rh or Pd atom higher."]}}